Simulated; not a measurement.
{"material": "P6₂22 NbGe₂(10-10) on Pm-3m NiAl(110)", "family": "joints between two conductors", "design": {"substrate": "NiAl", "film": "NbGe2", "fit": 1}, "method": "One abrupt interface between two stoichiometric slabs in vacuum, at 0 K, with the film strained to the substrate. Indices are on the axes of each space group's standard setting. Each crystal was relaxed beforehand in r²SCAN+rVV10 in VASP. The learned potential PET-MAD ranked its faces and endings, and with D3 chose the arrangement, and but for magnetic metals and some other magnets set the film's thinning and inner displacements and each slab's far face, which DFT holds as they are. r²SCAN+rVV10 in our DFT code (PAW, 480 eV, dipole correction) relaxed up to 6 Å on each side of the interface, and the same atoms of each slab alone, for up to three pairs of endings. The values are those of the pair with the highest work of separation less the cost of its two cuts, which is the potential's less what the bare slabs gain in DFT.", "check_against_measurements": {"summary": "The works were compared with published values for 30 pairs. The 6 pairs of solid elements, whose values rest on estimated surface energies, were 0.27 J/m² off (root mean square), but the 24 of a metal on a carbide, nitride or boride, mostly measured as liquid drops and then raised by 28% (the median by which the solid metals' calculated surface energies exceed their liquids' measured surface tensions), were 1.3 J/m² too high on average, and their differences hardly beat predicting none (1.15 against 1.26 J/m²). The work functions of 41 faces, nearly all of elements, were 0.31 eV off, and 0.11 eV too low on average. Works between other compounds, and the distance, are unchecked. About a fifth of the library was added after this comparison: most of its magnets, ordered alloys and semimetals, every crystal of over 24 atoms, and those with Pr, Nd or a noble gas.", "properties": {"work of separation": {"bar": "missed, with an error in a change of 1.18 J/m², against a bar of 0.45 and 1.44 for predicting no change", "least_change_taken_as_resolved": "1.45 J/m²"}, "contact potential": {"bar": "missed, with an error in a change of 0.41 eV, against a bar of 0.30 and 0.82 for predicting no change", "least_change_taken_as_resolved": "0.45 eV"}}}, "warnings": ["Nothing tests how far the two crystals would react in time, or whether this interface could be grown. Other faces, endings or oxygen contents can give very different values."], "substrate": {"formula": "NiAl", "space_group": "Pm-3m", "lattice_lengths_A": [2.857, 2.857, 2.857], "face": "(110)", "cells_in_the_ending": 1, "outer_planes_before_relaxing": "NiAl, NiAl at 2.0 Å", "on_the_relaxed_bare_face": "each element's outermost atom lies at a depth of 0.0 Å for Al and 0.2 Å for Ni", "bare_work_function_eV": 4.92}, "film": {"formula": "NbGe2", "space_group": "P6_222", "lattice_lengths_A": [4.957, 4.957, 6.768], "face": "(10-10)", "cells_in_the_ending": 1, "outer_planes_before_relaxing": "Nb, Ge₂ at 0.7 Å, Ge at 1.4 Å, Nb₂ at 2.1 Å", "on_the_relaxed_bare_face": "each element's outermost atom lies at a depth of 0.0 Å for Nb and 0.2 Å for Ge", "note": "The lattice lengths are the unstrained crystal's, and the bare levels the strained film's.", "bare_work_function_eV": 3.83}, "fit": "1 cell of NbGe₂(10-10) on 3 of NiAl(110), with [1-210] along [1-11], in 34.6 Å² and 63 atoms; the film is strained by +3.4% and −0.2% in the plane and −0.7% along its normal", "values": {"work_of_separation_J_per_m2": 2.76, "shortest_distance_across_A": 2.33, "contact_potential_eV": -1.09}, "standard_errors": {}, "definitions": {"work_of_separation_J_per_m2": "The energy to part the interface into two relaxed slabs, with the film still strained.", "shortest_distance_across_A": "The shortest distance between an atom of the substrate and one of the film.", "contact_potential_eV": "The film's work function less the substrate's, on the bare faces that join."}, "search": ["the learned potential PET-MAD, with D3's dispersion, relaxed 32 placings of 2 pairs of endings, and has a work of separation of 2.93 J/m² for this one", "NiAl ends, before relaxing and in one cell of its face, in NiAl, NiAl at 2.0 Å", "NbGe₂ ends, before relaxing and in one cell of its face, in Nb, Ge₂ at 0.7 Å, Ge at 1.4 Å, Nb₂ at 2.1 Å", "NbGe₂ is chiral, and the search may have laid it in either hand"], "other_endings": ["in the same DFT with NbGe₂ ending in Ge₂, Ge at 0.7 Å, Nb₂ at 1.4 Å, Ge at 2.2 Å, which ranks 0.18 J/m² behind: contact potential −0.38 eV and work of separation 2.57 J/m², with a bare work function of 4.54 eV for NbGe₂ and Ge–Ni nearest across (its joined cell's furthest atom, of Ge, moved 0.33 Å)"], "bonding": "shortest distance across 2.33 Å (Nb–Ni, the film's atom first); contacts within 1.17 times their covalent radii and 0.7 Å of both atoms' shortest: Nb–Ni 2.9 per nm² at 2.33 Å, Ge–Ni 5.8 per nm² at 2.39 Å", "structure": {"cell_A": [[2.857, 4.041, 0.0], [-5.714, 4.041, 0.0], [0.0, 0.0, 38.4]], "symbols": "Ni Al Ni Al Ni Al Ni Al Ni Al Ni Al Ni Al Ni Al Ni Al Ni Al Ni Al Ni Al Ni Al Ni Al Ni Al Ni Al Ni Al Ni Al Ge Ge Ge Nb Nb Ge Ge Ge Nb Ge Ge Ge Nb Nb Ge Ge Ge Nb Ge Ge Ge Nb Nb Ge Ge Ge Nb", "substrate_atoms": 36, "positions_from_the_learned_potential_A": [[-2.86, 6.06, 7.45], [-1.43, 4.04, 7.31], [-2.86, 4.04, 9.43], [-1.43, 6.06, 9.37], [-2.86, 6.06, 11.4], [-1.43, 4.04, 11.4], [-2.83, 4.05, 13.4], [-1.42, 6.06, 13.44], [-2.85, 6.06, 15.46], [-1.43, 4.04, 15.49], [-2.98, 3.98, 17.4], [-1.49, 5.99, 17.66], [0.0, 2.02, 7.45], [-4.29, 4.04, 7.31], [2.86, 4.04, 9.43], [1.43, 2.02, 9.37], [0.0, 2.02, 11.4], [-4.29, 4.04, 11.4], [0.0, 0.0, 13.39], [1.43, 2.02, 13.41], [-0.0, 2.03, 15.46], [-4.23, 4.05, 15.33], [0.0, 0.0, 17.09], [1.43, 2.03, 17.59], [-2.86, 2.02, 7.45], [1.43, 4.04, 7.31], [-0.0, 4.04, 9.43], [-1.43, 2.02, 9.37], [0.0, 6.06, 11.4], [1.43, 4.04, 11.4], [-0.03, 4.03, 13.4], [-1.44, 2.02, 13.44], [-2.86, 2.02, 15.54], [1.37, 4.04, 15.33], [0.12, 4.12, 17.4], [-1.37, 2.1, 17.66], [0.2, 4.18, 31.08], [-3.05, 3.91, 31.09], [0.0, 0.01, 30.49], [-1.2, 2.31, 29.76], [-1.67, 5.78, 29.76], [1.43, 2.03, 29.19], [-3.08, 3.73, 28.37], [0.22, 4.37, 28.37], [-0.0, 0.01, 27.62], [-1.16, 2.39, 26.98], [-1.69, 5.71, 26.98], [1.43, 2.03, 26.32], [0.24, 4.38, 25.55], [-3.1, 3.71, 25.55], [0.0, 0.01, 24.81], [-1.63, 5.75, 24.1], [-1.22, 2.35, 24.11], [1.43, 2.03, 23.44], [0.26, 4.39, 22.7], [-3.11, 3.71, 22.71], [0.0, 0.01, 22.11], [-1.21, 2.36, 21.33], [-1.65, 5.74, 21.33], [1.43, 2.03, 20.43], [-3.05, 3.61, 19.76], [0.21, 4.47, 19.76], [0.0, 0.01, 19.4]], "relaxed_positions_A": [[-2.86, 6.06, 7.45], [-1.43, 4.04, 7.31], [-2.86, 4.04, 9.43], [-1.43, 6.06, 9.37], [-2.86, 6.06, 11.4], [-1.43, 4.04, 11.4], [-2.83, 4.05, 13.42], [-1.42, 6.06, 13.46], [-2.85, 6.06, 15.5], [-1.43, 4.04, 15.52], [-2.98, 3.98, 17.42], [-1.49, 5.97, 17.71], [0.0, 2.02, 7.45], [-4.29, 4.04, 7.31], [2.86, 4.04, 9.43], [1.43, 2.02, 9.37], [0.0, 2.02, 11.4], [-4.29, 4.04, 11.4], [-0.0, 0.0, 13.42], [1.43, 2.02, 13.44], [-0.0, 2.02, 15.5], [-4.23, 4.04, 15.37], [-0.0, 0.0, 17.16], [1.43, 2.02, 17.63], [-2.86, 2.02, 7.45], [1.43, 4.04, 7.31], [-0.0, 4.04, 9.43], [-1.43, 2.02, 9.37], [0.0, 6.06, 11.4], [1.43, 4.04, 11.4], [-0.03, 4.04, 13.42], [-1.44, 2.02, 13.46], [-2.86, 2.02, 15.57], [1.38, 4.04, 15.37], [0.13, 4.11, 17.42], [-1.37, 2.12, 17.71], [0.2, 4.18, 31.1], [-3.04, 3.91, 31.11], [0.01, 0.0, 30.51], [-1.19, 2.31, 29.78], [-1.66, 5.78, 29.79], [1.43, 2.03, 29.21], [-3.08, 3.73, 28.39], [0.23, 4.37, 28.39], [-0.0, 0.01, 27.64], [-1.16, 2.39, 27.0], [-1.69, 5.71, 27.0], [1.43, 2.03, 26.34], [0.24, 4.38, 25.57], [-3.1, 3.71, 25.57], [0.0, 0.01, 24.83], [-1.64, 5.73, 24.12], [-1.22, 2.36, 24.12], [1.43, 2.03, 23.46], [0.25, 4.39, 22.7], [-3.11, 3.7, 22.7], [0.0, 0.01, 22.17], [-1.19, 2.34, 21.29], [-1.67, 5.75, 21.29], [1.43, 2.03, 20.47], [-3.05, 3.6, 19.78], [0.2, 4.5, 19.78], [0.0, 0.01, 19.49]], "largest_force_eV_per_A": 0.018}, "run_times": ["structure search with the learned potential PET-MAD and D3 (63 atoms): 124 s on 16 vCPUs (AMD EPYC).", "r²SCAN+rVV10 relaxation of a slab in our DFT code, 5 runs (27 to 63 atoms): 26 to 154 s each on 16 vCPUs (AMD EPYC, Intel Xeon).", "r²SCAN+rVV10 single point of a slab in our DFT code, 5 runs (27 to 63 atoms): 27 to 289 s each on 16 vCPUs (AMD EPYC, Intel Xeon)."]}